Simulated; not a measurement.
{"formula": "Ca2Mg2Zn", "space_group": "Cmc2_1", "property": "orbital make-up of the electronic states", "method": {"name": "r²SCAN, with Löwdin's projections of the states", "program": "our DFT code", "known_error": "In our tests on 61 crystals, our DFT code and VASP agreed within 0.05 eV on a centre and 1 point on a share nine times in ten, but another choice of orbitals often changes a share by 10 to 60% of itself, and typically moves a centre by 0.1 eV, or by 0.3 for an early metal's d and 0.7 for a metal's p."}, "notes": ["Our DFT code projects the states on free atoms' orbitals, made orthogonal by Löwdin's method, and our own script averages over energy, so counts and shares are approximate.", "A shell's centre is the mean energy of the middle 80% of its filled states, over all its element's atoms, and its marks are the means around their 10% and 90% points. Its count includes its share of the bonds, so a formally empty shell has one too.", "In our tests against measurement (in arXiv:1505.05245 and arXiv:2007.11150), r²SCAN put the d states of Zn and Cd 1.6 to 3.2 eV too high.", "Energies are from the Fermi level, and states are counted down to −17 eV. A shell may have gaps between its marks, so its centre is a mean and needn't be a level. Weight in a distant band can pull a mark far out, and the centre too.", "Densities of states are of both spins, and are converged to about 5%, except beside narrow peaks and in dips. Those at the Fermi level are averaged over about 0.1 eV, so beside a steep edge they take in its tail.", "The empty d shell of Ca is projected on for the shares, and not for the counts.", "The d shell of Ca is wide enough to take in part of the neighbours' states, so its weight at the Fermi level can be too high."], "caution": "Some of these results are doubtful; see the notes after them.", "structure": {"cell": {"a": 4.815, "b": 10.589, "c": 10.54}, "sites": [["Ca", "4a", 0, 0.098, 0], ["Ca", "4a", 0, 0.2019, 0.337], ["Mg", "4a", 0, 0.1723, 0.653], ["Mg", "4a", 0, 0.4888, 0.7455], ["Zn", "4a", 0, 0.3939, 0.007]], "relaxed_in": "r²SCAN", "starting_structure": "a calculated one from the Alexandria database"}, "values": {"filled_shells": {"Zn 3d": {"electrons_per_atom": 10.0, "centre_eV": -7.22, "lower_mark_eV": -7.3, "upper_mark_eV": -7.2}}, "states_at_the_fermi_level_per_eV_per_atom": 0.58, "mean_states_per_eV_per_atom_in_ranges_from_the_fermi_level": {"−1.5 to 0 eV": 0.54, "−0.3 to 0 eV": 0.62, "0 to 0.3 eV": 0.49, "0 to 1.5 eV": 0.65}, "shares_at_the_fermi_level_percent": {"Ca 3d": 47, "the rest": 53}, "states_at_the_fermi_level_per_eV_per_atom_of_its_element": {"Ca 3d": 0.67, "Zn 3d": 0.005}}, "ground_state": {"method": "r²SCAN", "program": "our DFT code", "energy_above_hull_meV_per_atom": 53, "magnetic_order": "none"}, "notes_on_the_results": {"notes": ["Within 1.5 eV of the Fermi level the density of states, per eV and atom and averaged over about 0.1 eV, is highest (0.95) at +1.35 eV. Within 1.5 eV of the Fermi level it is lowest (0.34) at the lower end of that range.", "The rest of the states lies in shells that aren't named, such as most elements' outer s, or in no orbital, as between the atoms. At the Fermi level it is so large that the named shells are a poor description. Most metals' empty p shells aren't projected on, so their neighbours' counts and shares take in part of that weight."]}, "run_times": {"this_property": ["Our DFT code, r²SCAN single point with density of states, 2 runs (10 atoms, 256 k-points, 1,575-point k-mesh for the density of states): 35 to 78 s each on 16 vCPUs.", "Of these, the runs added for the analysis of the shells (methods run: r²SCAN) used 21 vCPU-minutes.", "Of these, the runs added for the analysis of the Fermi level (methods run: r²SCAN) used 9.3 vCPU-minutes.", "A calculation may also rest on runs that weren't added for it."]}}